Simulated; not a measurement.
{"formula": "Ni3FeSe4", "space_group": "P-43m", "property": "band gap", "method": {"name": "HSE06, without phonons or spin–orbit coupling", "program": "dft", "known_error": "In our tests on 44 magnetic insulators of 3d metals, HSE06 missed the measured gap, mostly an edge of absorption, by 0.7 eV on average, and was usually too wide."}, "notes": ["The least direct gap is taken within one spin.", "HSE06 can open a false gap in a magnetic chalcogenide, pnictide or intermetallic compound of V, Cr, Fe, Co or Ni that is really a metal, or make a real gap far too wide: in one of our tests three times the measured one.", "The remaining notes are on the crystal's structure and ground state.", "Without a U, r²SCAN can turn an insulating sulfide or selenide with moments into a metal, as r²SCAN did GaV₄S₈ in our tests, though most such metals had no gap in HSE06 either.", "r²SCAN can give a metal moments that are too large, or that the real one lacks, and can choose the wrong order."], "caution": "Some of these results are doubtful; see the notes after them.", "structure": {"cell": {"a": 5.376}, "sites": [["Ni", "3c", 0, 0.5, 0.5], ["Fe", "1b", 0.5, 0.5, 0.5], ["Se", "4e", 0.2481, 0.2481, 0.2481]], "relaxed_in": "r²SCAN", "starting_structure": "a calculated one from the Open Quantum Materials Database"}, "values": {"band_gap_eV": 0.05, "gap_type": "indirect", "valence_top_at": "R", "conduction_bottom_at": "M", "least_direct_gap_eV": 0.17, "least_direct_gap_at": "M"}, "ground_state": {"method": "r²SCAN", "program": "dft", "energy_above_hull_meV_per_atom": 37, "band_gap_eV": 0.0, "magnetic_order": "ferrimagnetic"}, "notes_on_the_results": {"notes": ["Both edges belong to the majority spin.", "HSE06's state is the lower of two that were found with the d or f orbitals filled differently, by 35 meV per atom."]}, "run_times": {"this_property": ["HSE06 single point with band energies, 4 runs (8 atoms, 5×5×5 k-mesh, spin-polarised): from 5.2 min (bands at 5 k-points) to 11 min (bands at 13 k-points) on 16 vCPUs (AMD EPYC), summing to 36 min.", "PBEsol+U single point, 6 runs (8 atoms, 3×3×3 k-mesh, spin-polarised): 9 to 17 s each on 4 vCPUs (AMD EPYC), summing to 74 s.", "PBEsol+U search for the lowest filling of the orbitals (8 atoms, 3×3×3 k-mesh, spin-polarised, light settings): 33 s on 4 vCPUs (AMD EPYC).", "Together these used 9.8 vCPU-hours."]}}